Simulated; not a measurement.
{"formula": "Tl3WBr2Cl6", "space_group": "P-1", "property": "magnetic ground state among collinear orders", "method": {"name": "r²SCAN+U+rVV10 (U = 3 eV on W)", "program": "dft", "known_error": "On oxides and halides with a U in our tests, it told rightly whether a magnet has a net moment or is an antiferromagnet in 158 of 184, missed measured ordered moments by 0.3 μB on average, and gave an order to 10 of 11 that really have none. Its competing phases and elements may have used any of our builds. Put on one zero, their energies agreed within 0.13 meV per atom in nine of ten, but about one magnetic run in fifty ended in another state."}, "notes": ["The moments are spins alone, and a site's is that within a sphere whose radius is about 0.4 of its atom's shortest bond. That holds only a third to three quarters of a 4d or 5d ion's spin.", "The values with spin–orbit coupling rest on a further run, with no atom moved and the spins started along c. All the others leave it out.", "The magnetic orders were compared without spin–orbit coupling, which is strong on W, and can change which is lowest.", "A U can give moments to a compound with one d electron that really has none, as it does the metal SrVO₃, and VO₂, whose ions really pair.", "With a U, an order of the d orbitals can distort a crystal far more than it really does."], "caution": "Some of these results are doubtful; see the notes after them.", "structure": {"cell": {"a": 5.484, "b": 8.313, "c": 8.696, "alpha": 68.1, "beta": 81.32, "gamma": 78.93}, "sites": [["Tl", "1a", 0, 0, 0], ["Tl", "1c", 0, 0.5, 0], ["Tl", "1f", 0.5, 0, 0.5], ["W", "1g", 0, 0.5, 0.5], ["Br", "2i", 0.4376, 0.1794, 0.1114], ["Cl", "2i", 0.1284, 0.7115, 0.5815], ["Cl", "2i", 0.2664, 0.2717, 0.6782], ["Cl", "2i", 0.3019, 0.5374, 0.2816]], "relaxed_in": "r²SCAN+U+rVV10 (U = 3 eV on W)", "starting_structure": "a calculated one from the Alexandria database"}, "values": {"magnetic_order": "ferromagnetic", "kind_of_order_is_decided_in_this_method": false, "net_moment_μB_per_formula_unit": 1.0, "magnetisation_T": 0.032, "site_moments_μB": {"W": 0.67}, "with_spin_orbit": {"sizes_of_spin_moments_μB": {"W": 0.65}, "net_spin_moment_μB_per_formula_unit": 0.97}, "without_it_on_the_same_k_points": {"sizes_of_spin_moments_μB": {"W": 0.67}, "net_spin_moment_μB_per_formula_unit": 1.0}, "list_of_orders": [{"order": "spins opposed in none of the W–W pairs at 5.48 Å, all at 8.31 Å and all at 8.70 Å", "energy_meV_per_magnetic_atom": -0.2}, {"order": "spins opposed in none of the W–W pairs at 5.48 Å, all at 8.31 Å and none at 8.70 Å", "energy_meV_per_magnetic_atom": -0.2}, {"order": "parallel spins", "energy_meV_per_magnetic_atom": 0}, {"order": "spins opposed in none of the W–W pairs at 5.48 Å, none at 8.31 Å and all at 8.70 Å", "energy_meV_per_magnetic_atom": 0.3}, {"order": "spins opposed in all of the W–W pairs at 5.48 Å, all at 8.31 Å and none at 8.70 Å", "energy_meV_per_magnetic_atom": 5.6}]}, "ground_state": {"method": "r²SCAN+U+rVV10", "program": "dft", "energy_above_hull_meV_per_atom": 111}, "notes_on_the_results": {"notes": ["By their coarse meshes of k-points, the list's energies can be several meV off.", "The crystal's relaxation began in space group C2/m with 12 atoms in the primitive cell, and didn't keep that symmetry.", "The magnetic order is undecided, since the lowest states are too close to rank with confidence. One of them has opposed spins and no net moment, and the values are for another.", "No state is clearly lower than this one, of those found from 14 collinear starts. The list's distances and energies, per W, are from rougher runs with fewer k-points, on the structure relaxed from parallel spins. With the full k-points, and relaxed only where that promised a gain, the best other state lies 0.3 meV per W lower. That is so slight that parallel spins are shown by convention. The gap depends on the order: in r²SCAN+U+rVV10 and on the same k-points, another state, with opposed spins and no net moment, has a gap that is 0.10 eV wider. The list leaves out further states, from +5.7 up.", "The electrons with a U may settle in several states, and this is the lowest that a search found in this cell. The orbitals with a U have less symmetry than the starting structure, and the atoms were free to follow.", "The gap in r²SCAN+U+rVV10 may be too narrow, but a U on Mo or W can also open a gap in a crystal that is really a metal."]}}